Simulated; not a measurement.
{"formula": "NdAuGe", "space_group": "P6_3mc", "property": "Mössbauer parameters", "of": {"nucleus": "197Au"}, "method": {"name": "r²SCAN", "program": "our DFT code", "known_error": "Those of linear gold(I) were 11 to 38% too small, and those of square-planar gold(III) up to 1.9 mm/s off, most of all where the measured one is near zero."}, "notes": ["Spin–orbit coupling is left out, which can move the gradients at and beside Au. In our tests it moved some heavy elements' by next to nothing, and Bi's in Bi₂Se₃ by over half.", "The line was fitted to shifts from −1.47 to +2.45 mm/s, so one outside that range may be further off.", "The remaining notes are on the crystal's structure and ground state.", "Nd is calculated as trivalent, with its 4f electrons held in the core, so their moment and levels are left out. Its PAW file is pslibrary's, regenerated with an added f projector that was set by agreement with VASP.", "The ground state's values with spin–orbit coupling are our DFT code's without it, plus the changes that VASP finds in r²SCAN, since our DFT code can't add it with our PAW files that hold 4f electrons in the core."], "caution": "The crystal's structure or ground state is in some doubt; see the notes after the results.", "structure": {"cell": {"a": 4.44, "c": 7.988}, "sites": [["Nd", "2a", 0, 0, 0], ["Au", "2b", "1/3", "2/3", 0.2336], ["Ge", "2b", "1/3", "2/3", 0.7769]], "relaxed_in": "r²SCAN", "starting_structure": "a calculated one from the Materials Project"}, "values": {"sites": {"Au": {"isomer_shift_mm_per_s": null, "quadrupole_splitting_mm_per_s": 3.91, "Vzz_1e21_V_per_m2": 36.8, "asymmetry": 0, "Vzz_axis": "along c"}}}, "ground_state": {"method": "r²SCAN", "program": "our DFT code", "energy_above_hull_meV_per_atom": 0, "magnetic_order_without_4f_moments": "none"}, "notes_on_the_results": {"notes": ["The parameters are for atoms at rest. Velocities are for the γ ray of 77.3 keV. The splitting has the sign of eQVzz, for the ground level's tabulated quadrupole moment Q of +547 mb (Stone, IAEA, INDC(NDS)-0833, 2021).", "At Au the isomer shift comes out as +3.93 mm/s.", "By Löwdin's projections in our DFT code, Au's d orbitals hold 9.57 electrons, and dxy + dx²−y² − (dxz + dyz)/2 − dz² is −0.07, with z along the axis of Vzz. These counts move charge from anions to cations, so they compare only between sites with like neighbours, and to about 0.03 electron. A positive imbalance makes Vzz more positive, but uneven p orbitals, which aren't counted, often outweigh it.", "The isomer shift is against a source in Pt, from the density at the nucleus by a straight line that is fitted to the measured shifts of 12 sites. It misses those by nearly a fifth of their range, so the shift isn't given as a value. Any hyperfine field from the 4f moments of Nd is left out.", "The remaining notes are on the crystal's structure and ground state.", "Learned potentials relaxed some other structures of this formula and put them higher, and DFT didn't calculate them, so one may still be lower."]}, "run_times": {"this_property": ["Our DFT code, r²SCAN single point with electric field gradients (6 atoms, 3,971 k-points): 1.8 min on 4 vCPUs (Intel Xeon).", "Our DFT code, r²SCAN single point with electric field gradients on a coarser k-mesh as a check (6 atoms, 1,568 k-points): 26 s on 4 vCPUs (Intel Xeon).", "Our DFT code, r²SCAN single point (6 atoms, 847 k-points): 18 s on 4 vCPUs (AMD EPYC).", "Together these used 10 vCPU-minutes."]}}